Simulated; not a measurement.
{"formula": "Ni6Zn5Ge", "space_group": "Cmmm", "property": "relaxed structure and formation energy", "method": {"name": "r²SCAN", "program": "dft", "known_error": "On alloys and other crystals with few anions or none in our tests, it missed measured formation enthalpies by 0.05 eV per atom and volumes by 1.5% on average. Its competing phases and elements may have used any of our builds. Put on one zero, their energies agreed within 0.13 meV per atom in nine of ten, but about one magnetic run in fifty ended in another state."}, "notes": ["A learned potential took the relaxation's first steps, and DFT finished it. No distortion of lower symmetry was looked for, except any that an order of spins or orbitals brings, so the crystal may be unstable against one.", "The hull is built from a list of measured and predicted phases of these elements, in the same method. Most of those were relaxed by a learned potential and then loosely by DFT, which in a few left the potential's cell as it was.", "In our tests the cohesive energies of 22 transition metals missed by 0.4 eV per atom on average, and a compound carries its elements' errors in proportion.", "The states at the Fermi level are averaged over about 0.1 eV.", "A label such as Ni1 counts that element's sites, in the structure's order.", "The formation energy is relative to ferromagnetic fcc Ni, hcp Zn and diamond Ge."], "structure": {"cell": {"a": 4.124, "b": 12.409, "c": 5.47}, "sites": [["Ni", "4k", 0, 0, 0.2585], ["Ni", "8n", 0, 0.3387, 0.2522], ["Zn", "2b", 0.5, 0, 0], ["Zn", "4i", 0, 0.1687, 0], ["Zn", "4j", 0, 0.1733, 0.5], ["Ge", "2c", 0.5, 0, 0.5]], "relaxed_in": "r²SCAN", "before_relaxation": {"source": "a calculated one from the Alexandria database", "space_group": "Cmmm", "cell": {"a": 4.17, "b": 12.54, "c": 5.593}, "sites": [["Ni", "4k", 0, 0, 0.2599], ["Ni", "8n", 0, 0.3392, 0.253], ["Zn", "2b", 0.5, 0, 0], ["Zn", "4i", 0, 0.1686, 0], ["Zn", "4j", 0, 0.1736, 0.5], ["Ge", "2c", 0.5, 0, 0.5]]}}, "values": {"formation_energy_eV_per_atom": -0.247, "energy_above_hull_meV_per_atom": 10, "cohesive_energy_eV_per_atom": 3.51, "band_gap_eV": 0.0, "states_at_fermi_level_per_eV_per_atom": 0.51, "unenhanced_sommerfeld_coefficient_mJ_per_K2_per_mol_of_atoms": 1.21, "density_g_per_cm3": 8.92, "volume_Å3_per_atom": 11.66, "magnetic_order": "none", "dimensions_of_bonding": 3, "is_polar": false, "nearest_neighbours_Å": {"Ni–Ge": 2.42, "Ni–Zn": 2.43}, "neighbours": {"Ni1": "2 Ge at 2.45 Å, 6 Zn (2 at 2.50, 2 at 2.52 and 2 at 2.53 Å) and 6 Ni (1 at 2.64, 1 at 2.83 and 4 at 2.87 Å)", "Ni2": "1 Ge at 2.42 Å, 7 Zn at 2.43 to 2.52 Å and 4 Ni (1 at 2.71, 1 at 2.76 and 2 at 2.87 Å)", "Zn1": "8 Ni (4 at 2.43 and 4 at 2.50 Å) and 2 Ge at 2.74 Å", "Zn2": "8 Ni (4 at 2.48, 2 at 2.52 and 2 at 2.53 Å) and 6 Zn (2 at 2.74, 2 at 2.89 and 2 at 2.94 Å)", "Zn3": "8 Ni (2 at 2.46, 4 at 2.47 and 2 at 2.52 Å) and 4 Zn (2 at 2.74 and 2 at 2.81 Å)", "Ge": "8 Ni (4 at 2.42 and 4 at 2.45 Å) and 2 Zn at 2.74 Å"}, "lowest_mixture_of_other_formulas": [{"formula": "NiZn", "space_group": "P4/mmm", "share_of_atoms": 0.833, "formation_energy_eV_per_atom": -0.254, "structure_is_from": "the Materials Project"}, {"formula": "NiGe", "space_group": "Pnma", "share_of_atoms": 0.167, "formation_energy_eV_per_atom": -0.263, "structure_is_from": "the Materials Project"}], "energy_above_that_mixture_meV_per_atom": 8}, "notes_on_the_results": {"notes": ["The crystal lies 10 meV per atom above another structure of this formula, one built by analogy with a form of Ni₆Zn₅Si, in space group Immm. That structure has a formation energy of −0.257 eV per atom and 11.7 Å³ per atom, and is listed with 12 atoms in its primitive cell. On its own mesh of k-points, that structure's gap is zero in r²SCAN.", "The relaxed crystal is itself among the listed phases, one from Alexandria.", "No lower state came from starting with parallel or opposed spins."]}, "run_times": {"relaxation_and_ground_state": ["The learned potential PET-OMat, first guess at the structure, which DFT may not use (12 atoms): 6 s on 4 vCPUs (AMD EPYC).", "r²SCAN single point, 9 runs (12 atoms): from 14 s (216 k-points, light settings) to 43 s (216 k-points, spin-polarised, light settings) on 4 vCPUs (Intel Xeon), summing to 4.5 min.", "r²SCAN single point, 3 runs (12 atoms, 216 k-points, spin-polarised, light settings): 9 to 26 s each on 16 vCPUs (Intel Xeon), summing to 54 s.", "r²SCAN relaxation (12 atoms, 270 k-points, 7 steps): 17 s on 16 vCPUs (Intel Xeon).", "r²SCAN single point with band energies (12 atoms, 320 k-points, bands at 256 k-points): 17 s on 16 vCPUs (Intel Xeon).", "Together these used 42 vCPU-minutes."]}}